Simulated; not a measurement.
{"formula": "HgInAsSe", "space_group": "R3m", "property": "effective masses", "method": {"name": "HSE06 with spin–orbit coupling and without phonons, as the bare bands' conductivity masses, averaged over each edge's carriers at 300 K", "program": "dft"}, "caution": "Some of these results are doubtful; see the notes after them.", "structure": {"cell": {"a": 4.311, "c": 21.275}, "sites": [["Hg", "3a", 0, 0, 0], ["In", "3a", 0, 0, 0.4926], ["As", "3a", 0, 0, 0.1207], ["Se", "3a", 0, 0, 0.6159]], "relaxed_in": "r²SCAN+rVV10", "starting_structure": "a calculated one, made by putting other elements into a structure from the Materials Project or the Crystallography Open Database and relaxing it with the learned potential PET-OMat"}, "values": {"electron_mass_mₑ": 0.031, "electron_mass_in_the_lightest_direction_mₑ": 0.028, "electron_mass_in_the_heaviest_direction_mₑ": 0.036, "electron_density_of_states_mass_mₑ": 0.026, "effective_density_of_conduction_states_at_300_K_per_cm3": 1e+17, "hole_mass_mₑ": 0.32, "hole_mass_in_the_lightest_direction_mₑ": 0.24, "hole_mass_in_the_heaviest_direction_mₑ": 0.87, "hole_density_of_states_mass_mₑ": 0.32, "effective_density_of_valence_states_at_300_K_per_cm3": 4.5e+18}, "ground_state": {"method": "r²SCAN+rVV10", "program": "dft", "energy_above_hull_meV_per_atom": 24, "magnetic_order": "none"}, "notes_on_the_results": {"notes": ["Electrons at 300 K, from the DFT code's levels in HSE06, with spin–orbit coupling. The sums are on a k-mesh of 1,220,736 points, which is filled where there are carriers. HSE06's levels were found at 101 distinct points, and give a gap of 0.09 eV. The electrons lie in one valley at Γ.", "Over all their valleys, the conductivity mass is 0.028 mₑ in the ab plane and 0.036 along c, with a harmonic mean of 0.031. The density-of-states mass is 0.026 mₑ, and so the complexity factor is 0.8, which is that mass over the conductivity mass's harmonic mean in all three directions, both unrounded, to the power 3/2. Among the calculated states within 0.1 eV of the edge, the next band lies at least 1.54 eV higher at the same wavevector.", "The least direct gap is only 0.10 eV. Light masses often go nearly as that gap, and then share HSE06's error in it. Their mean at 300 K can be well above the mass at the edge itself.", "Holes at 300 K, from the DFT code's levels in HSE06, with spin–orbit coupling. The sums are on a k-mesh of 232,320 points, which is filled where there are carriers. HSE06's levels were found at 644 distinct points, and give a gap of 0.09 eV. The holes lie in one valley at Γ.", "Over all their valleys, the conductivity mass is 0.24 mₑ in the ab plane and 0.87 along c, with a harmonic mean of 0.32. The density-of-states mass is 0.32 mₑ, and so the complexity factor is 1.0, which is that mass over the conductivity mass's harmonic mean in all three directions, both unrounded, to the power 3/2. Among the calculated states within 0.1 eV of the edge, the next band lies at least 0.07 eV lower at the same wavevector.", "These values aren't quite converged: between two k-meshes the masses differ by up to 7%, and the complexity factors by up to 1%.", "The remaining notes are on the crystal's structure and ground state.", "The ground state's bands, in r²SCAN+rVV10, touch or overlap only slightly, and that functional can close a real gap."], "on_the_method": {"known_error": "We have no test on so narrow a gap, and in our tests on 15 crystals without moments and with gaps over 1 eV, HSE06's electron masses were typically 10% from the measured ones, while holes' are less sure."}}, "run_times": {"this_property": ["HSE06 single point (4 atoms, 196 k-points): 23 s on 16 vCPUs (AMD EPYC).", "HSE06 single point with band energies, 2 runs (4 atoms, 196 k-points, bands at 3 k-points): 47 to 53 s each on 16 vCPUs (AMD EPYC).", "r²SCAN single point with band energies, 2 runs (4 atoms, 64 k-points, bands at 58 k-points): 7 to 8 s each on 4 vCPUs (AMD EPYC).", "HSE06+SOC single point with band energies, 44 runs (4 atoms, 64 k-points): from 54 s (bands at 1 k-point) to 13 min (bands at 28 k-points) on 16 vCPUs, summing to 4.3 h.", "Together these used 70 vCPU-hours."]}}